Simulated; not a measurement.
{"formula": "FeIr2Cu", "space_group": "C2/m", "property": "relaxed structure and formation energy", "method": {"name": "r²SCAN", "program": "dft", "known_error": "On magnetic metals in our tests, it missed measured formation enthalpies by 0.08 eV per atom and volumes by 2% on average. Its competing phases and elements may have used any of our builds. Put on one zero, their energies agreed within 0.13 meV per atom in nine of ten, but about one magnetic run in fifty ended in another state."}, "notes": ["A learned potential took the relaxation's first steps, and DFT finished it. No distortion of lower symmetry was looked for, except any that an order of spins or orbitals brings, so the crystal may be unstable against one.", "The values with spin–orbit coupling rest on a further run, with no atom moved and the spins started along c. All the others leave it out.", "The hull is built from a list of measured and predicted phases of these elements, in the same method. Most of those were relaxed by a learned potential and then loosely by DFT, which in a few left the potential's cell as it was.", "In our tests the cohesive energies of 22 transition metals missed by 0.4 eV per atom on average, and a compound carries its elements' errors in proportion.", "The states at the Fermi level are averaged over about 0.1 eV.", "The formation energy is relative to ferromagnetic bcc Fe, fcc Ir and fcc Cu.", "Our list of phases has no other structure of this formula, so none was compared.", "r²SCAN puts the magnetic metals Cr, Fe and Co too low in energy beside many of their compounds, so one that has been made can seem unstable, most of all where that element is among its competing phases. In our tests, the formation energies of CoSb, Co₂P, Zr₂Co, HfCo₂, FeGe, FeSi and Cr₃Si lay about 0.1 to 0.2 eV per atom above measured ones, but those of Pt's alloys with Cr or Fe (CrPt₃, FePt, FePt₃ and Fe₃Pt) lay about as far below.", "r²SCAN can give a metal moments that are too large, or that the real one lacks, and can choose the wrong order."], "structure": {"cell": {"a": 8.552, "b": 2.703, "c": 4.676, "beta": 100.63}, "sites": [["Fe", "2a", 0, 0, 0], ["Ir", "4i", 0.2532, 0, 0.7494], ["Cu", "2d", 0, 0.5, 0.5]], "relaxed_in": "r²SCAN", "before_relaxation": {"source": "a calculated one from the Alexandria database", "space_group": "C2/m", "cell": {"a": 8.666, "b": 2.709, "c": 4.686, "beta": 100.8}, "sites": [["Fe", "2a", 0, 0, 0], ["Ir", "4i", 0.2551, 0, 0.7512], ["Cu", "2d", 0, 0.5, 0.5]]}}, "values": {"formation_energy_eV_per_atom": -0.034, "energy_above_hull_meV_per_atom": 73, "cohesive_energy_eV_per_atom": 5.74, "band_gap_eV": 0.0, "states_at_fermi_level_per_eV_per_atom": 0.69, "unenhanced_sommerfeld_coefficient_mJ_per_K2_per_mol_of_atoms": 1.63, "density_g_per_cm3": 15.75, "volume_Å3_per_atom": 13.28, "magnetic_order": "antiferromagnetic", "kind_of_order_is_decided_in_this_method": true, "net_moment_μB_per_formula_unit": 0.0, "formation_energy_with_spin_orbit_eV_per_atom": -0.044, "band_gap_with_spin_orbit_eV": 0.0, "states_at_fermi_level_with_spin_orbit_per_eV_per_atom": 0.69, "dimensions_of_bonding": 3, "is_polar": false, "nearest_neighbours_Å": {"Ir–Cu": 2.59, "Fe–Ir": 2.6}, "neighbours": {"Fe": "6 Ir (4 at 2.60 and 2 at 2.65 Å), 4 Cu at 2.70 Å and 2 Fe at 2.70 Å [cuboctahedron]", "Ir": "3 Cu (1 at 2.59 and 2 at 2.63 Å), 3 Fe (2 at 2.60 and 1 at 2.65 Å) and 6 Ir (2 at 2.69, 2 at 2.70 and 2 at 2.71 Å) [cuboctahedron]", "Cu": "6 Ir (2 at 2.59 and 4 at 2.63 Å), 4 Fe at 2.70 Å and 2 Cu at 2.70 Å [cuboctahedron]"}, "lowest_mixture_of_other_formulas": [{"formula": "FeIr", "space_group": "Pm-3m", "share_of_atoms": 0.417, "formation_energy_eV_per_atom": -0.2, "structure_is_by_analogy": true}, {"formula": "FeIr7", "space_group": "Fm-3m", "share_of_atoms": 0.333, "formation_energy_eV_per_atom": -0.071, "structure_is_from": "Alexandria"}, {"formula": "Cu", "share_of_atoms": 0.25}], "energy_above_that_mixture_meV_per_atom": 73}, "run_times": {"relaxation_and_ground_state": ["The learned potential PET-OMat, first guess at the structure, which DFT may not use (4 atoms): 14 s on 4 vCPUs (AMD EPYC).", "r²SCAN single point, 10 runs (4 atoms): from 8 s (192 k-points, spin-polarised) to 20 s (1,152 k-points, spin-polarised, light settings) on 4 vCPUs, summing to 2.8 min.", "r²SCAN single point, 9 runs (spin-polarised): from 11 s (8 atoms, 486 k-points, light settings) to 42 s (16 atoms, 240 k-points, light settings) on 16 vCPUs (AMD EPYC), summing to 3.5 min.", "r²SCAN relaxation, 6 runs (spin-polarised): from 12 s (4 atoms, 768 k-points, 6 steps) to 70 s (16 atoms, 210 k-points, 5 steps) on 16 vCPUs, summing to 3.6 min.", "r²SCAN single point with band energies (8 atoms, 2,160 k-points, bands at 590 k-points, spin-polarised): 3.0 min on 16 vCPUs (Intel Xeon).", "r²SCAN single point with density of states (8 atoms, 192 k-points, 1,536-point k-mesh for the density of states, spin-polarised): 12 s on 16 vCPUs (AMD EPYC).", "r²SCAN+SOC single point with density of states (8 atoms, 192 k-points, 1,536-point k-mesh for the density of states): 55 s on 16 vCPUs (AMD EPYC).", "Together these used 3.2 vCPU-hours."]}}